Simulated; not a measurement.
{"property": "binding of a point defect to a dislocation", "host": "GaAs", "host_structure": "zinc-blende", "dislocation": "perfect 60° dislocation", "burgers_vector": "1/2⟨110⟩, 4.01 Å long", "line": "⟨110⟩", "glide_plane": "{111}", "core": "As core", "form": "glide set, with a 5/7 ring and a single period (rings as seen along the line)", "defect": "Ge in place of Ga", "series": ["Substitutes for Ga, and its vacancy, at the perfect 60° dislocation (As core) in GaAs, by defect", "Ge in place of Ga at the dislocations of GaAs, by dislocation"], "definition": "The defect's energy in the perfect crystal less that at its best place found at the core, each over the same cell without it, so that a positive value means attraction. The defect is defined by the atoms added and removed, and may take any shape. The main value has the Fermi level at the middle of each method's own gap, and on each side the charge that HSE06 makes stable there, among those found. The cores' own bands keep their filling.", "cell": "A periodic cell of 576 atoms, 16.0 Å long along the line, has two straight dislocations of opposite sign. Each lies 20 Å from the nearest other, and the cell was strained to cancel its mean stress, except along the line. They were begun undissociated, and the cell is too small for widely split partials. The two cores are chemically unlike, and can carry opposite charges, which shifts each one's electrostatic potential. One dislocation takes the defect.", "method": "Plane-wave PAW DFT in our DFT code, at 0 K, with no vibrations or spin–orbit coupling. Every run has a cutoff of 330 eV (the middle of its fade, and below the program's default for many elements), with our DFT code's larger frozen core for As, and Gaussian smearing of 0.01 eV. r²SCAN relaxed the structures, at its own lattice. The values in HSE06 and a dielectric-dependent r²SCAN hybrid (8.6% exact exchange, which is 1/ε∞ in r²SCAN) are single points on those. Each supercell's energy follows our DFT code's search for lower electronic states, magnetic ones included. The reference is a perfect supercell of 576 atoms with the same length along the line. Forces are under 0.02 eV/Å, at the k-point (¼, ¼, ¼). Charged cells have Kumagai and Oba's correction, with r²SCAN's static permittivity (a mean of 13.7), and the two cells are aligned by the potential at the atoms farthest from the cores. A charge counts only where our own test finds its carriers bound to the defect, and not spread through the cell or along a core. A carrier that only a hybrid's own relaxation would trap is missed.", "search": "At the core the learned potential PET-MAD made 55 relaxations, from unlike sites and from random leaps. At each charge of the main search another learned potential relaxed 34 starts. DFT relaxed 19 structures: the lowest of those and some sites picked for their strain or bonding, and at other charges its own lowest and some with a bond opened. The perfect crystal was searched likewise, with 6 in DFT.", "known_errors": "This kind of calculation missed its small check against measurements. In Si, r²SCAN binds neutral O 44% and neutral B 90% more strongly than measured, and neutral Au 53% more weakly, though measurements average over sites. A weaker check of sites, mostly against images of nitride alloys, passed with 9 of 10: in eight cases in GaN, AlN and diamond (four from one experiment) r²SCAN puts the solute on the observed side of the core, as its size alone would, and in GaN it picks the dislocation that gathers more Al, but not the one that gathers more Mg. Binding energies in other hosts, and the charge levels, are unchecked. In 15 repeats, a cell with 1.8 times the atoms changed r²SCAN's binding by 0.025 eV (3%) on average, and by up to 0.08 eV (20%) for a charged dopant in GaAs. In 5, a longer line changed it by 0.016 eV (1%) on average. In 29 random cases, two searches from different seeds, one twice as wide and neither with exchanges of atoms, gave main values within 0.05 eV in 25. For a vacancy and an interstitial in SiC they differed by 0.6 and 0.7 eV (19 and 66%). In 6 cases the energy at some charge differed by over 0.1 eV, so the other charges and the levels are less sure. On 67 bindings in 14 semiconductors, r²SCAN in VASP differed by 0.024 eV (2%) on average, and at most by 0.18 eV (43%), for Cu in InP. That leaves out five in which VASP ended in another spin state, and those in which it gave no value. In 58 tests of r²SCAN, PBEsol and RPBE on small cells, these settings gave forces within 0.5% of those at 600 eV with the default cores.", "doubts": ["A charged defect's binding here includes the electrostatic potential of a charged line, which depends on the distance to the other core, and in a real crystal on its screening."], "charge": {"at_the_core": 1, "in_the_perfect_crystal": 1}, "binding_energy_eV": {"r²SCAN": 0.43, "HSE06": 0.46, "dielectric-dependent r²SCAN hybrid": 0.45}, "agreement": "All find attraction. They span 0.03 eV, or 7% of their mean size.", "by_charge": {"+1": {"r²SCAN at the core": "4 As at 2.40–2.46 Å, 0.0 μB", "r²SCAN in the perfect crystal": "4 As at 2.46 Å, 0.0 μB", "binding_eV": {"r²SCAN": 0.43, "HSE06": 0.46}}, "0": {"r²SCAN at the core": "4 As at 2.52–2.79 Å, 1.0 μB, but not stable while the clean core is neutral, so the core itself may hold these carriers", "r²SCAN in the perfect crystal": "4 As at 2.51–2.52 Å, 1.0 μB, and metastable, as freeing carriers to a band gains 0.29 eV"}, "−1": {"r²SCAN at the core": "4 As at 2.57–2.85 Å, 0.0 μB, but not stable while the clean core is neutral, so the core itself may hold these carriers", "r²SCAN in the perfect crystal": "4 As at 2.53–2.54 Å, 0.0 μB, and metastable, as freeing carriers to a band gains 0.75 eV"}, "−3": {"r²SCAN at the core": "leaves electrons in a band", "r²SCAN in the perfect crystal": "not calculated"}}, "charge_levels": {"about": "Transitions between the charges that count, in eV above the perfect crystal's valence edge, so with no shallow, hydrogen-like ones. HSE06 has only the charges that r²SCAN makes stable in or near its gap, at the core or in the crystal. The core's are given only within the window in which the clean core stays neutral, as judged by the clean array's bands and by opening or forming a bond to trap two carriers, with like trials of one. Here it's narrowed by a deeper trap, which separate runs found by relaxing a guest's charged form without the guest.", "r²SCAN": {"crystal's_gap": 0.96, "in_the_perfect_crystal": "none found", "window": [0.16, 0.72], "at_the_core": "none found", "binding_eV_with_the_Fermi_level_at_the_window's_ends": [0.43, 0.43]}, "HSE06": {"crystal's_gap": 1.36, "in_the_perfect_crystal": "none found", "window": [0.39, 1.08], "at_the_core": "none found", "binding_eV_with_the_Fermi_level_at_the_window's_ends": [0.46, 0.46]}}, "by_place": {"about": "r²SCAN's binding at each unlike place that it relaxed, with the charge +1 there and in the perfect crystal.", "columns": ["x from the core's middle (Å)", "y", "the clean site's volume (% over the crystal's)", "nearest atoms", "binding (eV)"], "rows": [[1.1, -2.8, -6.3, "4 As at 2.40–2.46 Å", 0.43], [-2.1, -2.8, -5.0, "4 As at 2.38–2.47 Å", 0.26], [2.6, 0.6, 0.4, "4 As at 2.41–2.57 Å", 0.24], [-2.4, 0.6, -1.8, "4 As at 2.45–2.55 Å", 0.1], [-8.6, 10.6, 0.2, "4 As at 2.45–2.47 Å", 0.03, "between the dislocations"], [0.8, 3.8, 10.9, "4 As at 2.49–2.64 Å", -0.19]]}, "structures_in_r²SCAN": {"about": "Of the main states. Atoms are given in Å from the guest, with z along the line, and at the core y normal to {111}. The crystal's nearest neighbours are 2.45 Å apart. A Löwdin charge depends on its basis, and suits only a comparison of the two places.", "clean_core": {"period_ang": 4.01, "in_8.02_ang_of_line": {"rings_of_3_4_5_or_7_atoms": {"5": 2, "7": 6}, "atoms_without_their_four_usual_neighbours": {"As bonded to 1 As and 2 Ga": 2, "As bonded to 1 As and 3 Ga": 2}}, "shortest_and_longest_bonds_ang": {"Ga–As": [2.38, 2.63], "As–As": [2.46, 2.46]}, "least_and_greatest_bond_angle_deg": [83, 137]}, "at_the_core": {"ang_from_the_core's_middle": 2.9, "side": "the extra half-plane's (compressed)", "clean_site's_Voronoi_volume_percent_over_the_crystal's": -6.3, "clean_site's_neighbours": {"As": 4}, "electron's_potential_energy_at_the_clean_site_over_the_far_atoms'_eV": 0.38, "nearest_atoms": "4 As at 2.40–2.46 Å", "ang_off_its_site": 0.06, "host_atoms_that_moved_over_0.3_bonds": 0, "Lowdin_charge_e": 0.25, "moment_added_to_the_cell_muB": 0.0, "charge_correction_eV": 0.05, "atoms": ["Ge 0.00 0.00 0.00", "As -2.19 -0.93 0.33", "As 1.12 -0.78 2.00", "As -0.49 2.38 -0.03", "As 1.11 -0.81 -2.03", "Ga -3.19 -0.02 -1.65", "Ga 3.31 0.16 1.66", "As -2.60 2.34 -1.31", "Ga 1.54 3.31 -0.97", "As 2.81 2.54 1.16", "Ga -2.15 -3.33 0.21", "Ga 1.22 -3.22 2.00", "Ga -3.18 0.01 2.41", "Ga 1.23 -3.24 -1.99", "Ga -0.02 0.07 -4.01", "Ga -0.02 0.08 4.04", "Ga 3.31 0.16 -2.32", "As -2.17 -0.92 -3.68"]}, "in_the_perfect_crystal": {"nearest_atoms": "4 As at 2.46 Å", "ang_off_its_site": 0.0, "host_atoms_that_moved_over_0.3_bonds": 0, "Lowdin_charge_e": 0.25, "moment_added_to_the_cell_muB": 0.0, "charge_correction_eV": 0.06, "atoms": ["Ge 0.00 0.00 0.00", "As 0.00 2.46 0.00", "As -2.32 -0.82 0.00", "As 1.16 -0.82 -2.01", "As 1.16 -0.82 2.01", "Ga -3.47 0.02 -2.03", "Ga -1.17 3.27 -2.03", "Ga -3.47 0.02 2.03", "Ga -1.18 3.27 2.03", "Ga 2.35 3.27 0.00", "Ga 1.15 -3.31 -1.99", "Ga 3.50 0.02 -1.99", "Ga 1.15 -3.30 1.99", "Ga 3.50 0.02 1.99", "Ga -0.03 0.02 -4.03", "Ga -2.30 -3.31 0.00", "Ga -0.03 0.02 4.03"]}}, "run_times": ["r²SCAN relaxation of the host alone in the dipole's cell, with a search for lower electronic states, in our DFT code (576 atoms): 45 s on one H200.", "a search of a defect's sites and shapes, with the learned potential PET-MAD, 2 runs (576 atoms): 198 to 257 s each on 16 vCPUs (AMD EPYC).", "r²SCAN relaxation of the defect in the dipole's cell, with a search for lower electronic states, in our DFT code, 19 runs (576 atoms): 48 to 108 s each on one H100.", "relaxations with a learned potential, and not DFT, 7 runs (576 atoms): 2 to 6 s each on one shared H100.", "HSE06 single point of the defect in the dipole's cell, with a search for lower electronic states, in our DFT code, 2 runs (576 atoms): 101 to 106 s each on one H100.", "HSE06 single point of the host alone in the dipole's cell, with a search for lower electronic states, in our DFT code (576 atoms): 92 s on one H200.", "r²SCAN relaxation of carriers that the clean core traps, in the dipole's cell, with a search for lower electronic states, in our DFT code (576 atoms): 54 s on one H200.", "r²SCAN relaxation of carriers that the clean core traps, in the dipole's cell, with a search for lower electronic states, in our DFT code, 7 runs (576 atoms): 51 to 119 s each on one H100.", "dielectric-dependent r²SCAN hybrid single point of the defect in the dipole's cell, with a search for lower electronic states, in our DFT code (576 atoms): 127 s on one H100.", "dielectric-dependent r²SCAN hybrid single point of the host alone in the dipole's cell, with a search for lower electronic states, in our DFT code (576 atoms): 111 s on one H200.", "r²SCAN relaxation of the host alone in the perfect supercell, with a search for lower electronic states, in our DFT code (576 atoms): 41 s on one H100.", "r²SCAN relaxation of the defect in the perfect supercell, with a search for lower electronic states, in our DFT code, 6 runs (576 atoms): 44 to 150 s each on one H100.", "HSE06 single point of the defect in the perfect supercell, with a search for lower electronic states, in our DFT code, 2 runs (576 atoms): 98 to 116 s each on one H100.", "HSE06 single point of the host alone in the perfect supercell, with a search for lower electronic states, in our DFT code (576 atoms): 87 s on one H200.", "dielectric-dependent r²SCAN hybrid single point of the defect in the perfect supercell, with a search for lower electronic states, in our DFT code (576 atoms): 123 s on one H100.", "dielectric-dependent r²SCAN hybrid single point of the host alone in the perfect supercell, with a search for lower electronic states, in our DFT code (576 atoms): 114 s on one H200."]}